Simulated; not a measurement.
{"film": "amorphous InGaZnO₄", "defect": "one H in an oxygen vacancy", "method": "Plane-wave PAW DFT in VASP 6.6.1, with the potentials In_d, Ga_d_GW, Zn, O and H, at 450 eV, in a periodic amorphous cell of about 72 metal atoms, made self-consistent at the one k-point (¼, ¼, ¼). Each run begins with a rough one in PBEsol, which in a charged cell gives a BRMIX warning, as it starts from neutral atoms. Every run is a single point at a structure that r²SCAN relaxed in our DFT code, in a cell that a learned potential had quenched. A defect's structure is a minimum from a search about one site. It needn't be the lowest there, nor its charge the stable one. The cell has one defect for about 100 O, and a uniform background cancels any charge. Its O are matched to the perfect film's by the least movement, which also names any vacant site, and a distance from the defect is from the nearest of that site and its H. r²SCAN and LAK are meta-GGAs, and HSE06 is a screened hybrid. A quadrupole coupling, as NMR sees it, is C_Q = eQV_zz/h, where V_zz is the largest principal value in size of the electric field gradient at the nucleus, with the atoms at rest and no spin. η is that tensor's asymmetry, from 0 to 1, and near 1 the sign of C_Q means little. Q is 2.85783 for ²H, −25.58 for ¹⁷O, 772 for ¹¹⁵In, 107 for ⁷¹Ga and 122 for ⁶⁷Zn, in mb (Pyykkö, Mol. Phys. 116, 1328, 2018), the last good to 8%. The cores are frozen, so their polarisation is left out. The atoms described are any H, any hydroxyl's O, the nearest metal to any H on metal and, where electrons are trapped, the nearby metal or pair of metals whose spheres gain most s electrons in r²SCAN. Beside an H, those must also match the metals that hold the electrons in our DFT code. If that leaves no O or no metal, the most changed one is added, which is that within 4 Å whose 1s level the defect moves most, up or down. In, Ga and Zn count as bonded to O within 2.65, 2.35 and 2.5 Å, and to H within 2.45, 2.2 and 2.25, and H to O within 1.3.", "film's_making": "The film is modelled by 8 cubic, periodic and stoichiometric cells of 168 atoms, with no surface and no hydrogen of their own. A learned potential cooled each from a melt, at 10 K/ps from 1,900 to 700 K, at no pressure. r²SCAN relaxed the cells to zero pressure, though a cube keeps a shear stress of about 1 GPa, and aged them: it put a vacancy (neutral, and +2) or a proton at each O, or a hydride beside each metal atom, relaxed, undid that and relaxed again, and kept any form that was over 0.04 eV lower with no O–O or metal–metal bond. A wider search can still find lower ones. A sputtered or ALD film isn't made so, and its structure may differ.", "known_errors": "Against PySCF's r²SCAN with all electrons in 11 small molecules, the gradients at In, Ga and Zn were on average 10 to 12% too small with the usual potentials, and 2 to 4% with semicore ones, which free the next s and p shells. With either they were about 4% too small at O, and 3% too large at H. In four cells of amorphous InGaZnO₄, semicore potentials raised In's by 10%, Ga's by 9% and Zn's by 4%. No value here is corrected for that. In five defects' cells with the usual potentials, a cutoff of 600 eV or four k-points moved an element's in r²SCAN by under 1% on average. No larger cell was tried, and no second code has repeated a film.", "lab_check": "Against seven measured couplings of Zn, Ga and O in crystalline oxides and hydroxides, r²SCAN's median miss was 20%, which misses our bar of 15%, LAK's 20% and HSE06's 18%. r²SCAN's were 20 to 26% too small at three Ga, 43% at the one Zn, and up to 17% too large at three O. With semicore potentials, which we tried afterwards, its median miss was 18%. We found none at In or H, or in a film.", "series": "Quadrupole couplings: single H atoms in oxygen vacancies in amorphous InGaZnO₄", "cell": {"name": "cell 8, site 114", "atoms_with_no_defect": "In24 Ga24 Zn24 O96", "side_Å": 12.92, "film's_density_g/cm³": 5.84}, "charge": "−1", "hydrogen_is": "H on metal", "metals_about_the_vacant_site_in_the_perfect_film": "Ga2Zn", "atoms_within_4_Å_of_the_defect_or_described_below,_by_their_numbers_in_this_cell,_xyz_in_Å": "the vacant site: 0.79 0.86 -1.29; H 167: 0.00 0.00 0.00; Ga 34: -0.65 1.40 -0.17; Ga 39: 2.28 1.43 -1.32; Zn 55: 0.28 1.23 -2.78; O 147: -1.14 2.46 -1.76; O 142: -2.47 1.11 0.10; O 161: 1.46 -2.21 -0.72; Ga 46: 1.42 -2.14 1.15; O 116: 1.87 -0.57 2.02; O 145: -0.10 2.63 1.03; O 78: -1.27 0.07 -3.17; O 137: 2.94 1.94 0.45; O 81: 2.52 3.30 -1.73; O 162: 3.70 0.23 -1.79; Zn 59: -2.52 0.50 1.98; O 80: -2.44 -1.83 -1.19; O 151: 0.40 2.69 -4.16; In 20: -2.99 0.16 -1.69; O 149: 0.02 -2.81 2.12; Zn 49: 1.71 2.60 1.77; Zn 48: 0.91 0.27 3.48; O 115: -1.05 0.64 3.40; O 101: -2.91 -1.41 1.82; Ga 32: -0.58 -1.45 -3.92; O 135: 1.08 -0.99 -4.63; Ga 28: 0.47 -3.64 -1.40; In 7: 2.52 3.44 -3.81", "about_this_form": ["A wider search in r²SCAN has since found a lower form at this site and charge.", "Its H is bonded as at charge +1, and metals nearby trap the two further electrons. Except in Ga-rich films with no In, such forms nearly always lie over their site's form at +1 in HSE06, even with the Fermi level at the conduction edge.", "The film doesn't go back once this defect is undone, so its changes include a lasting rearrangement."], "nuclei": [{"nucleus": "²H of atom 167", "is": "an H on metal", "neighbours_(and_how_many_O_each_metal_has)": "Ga at 1.55 Å (3 O); nearest O at 2.71 and 2.74 Å", "C_Q_MHz": {"r²SCAN": 0.079, "LAK": 0.082, "HSE06": 0.08}, "η": {"r²SCAN": 0.01, "LAK": 0.01, "HSE06": 0.01}}, {"nucleus": "¹⁷O of atom 162", "is": "the most changed O within 4 Å", "neighbours_(and_how_many_O_each_metal_has)": "Ga at 1.83 Å (4 O), Ga at 1.92 Å (3 O), In at 2.18 Å (6 O)", "from_the_defect_Å": 3.03, "in_the_perfect_film": "Ga at 1.84 Å (4 O), Ga at 1.85 Å (4 O), In at 2.21 Å (6 O)", "moved_from_there_Å": 0.06, "in_the_perfect_film_in_r²SCAN": {"C_Q_MHz": 6.25, "η": 0.12}, "C_Q_MHz": {"r²SCAN": 6.32, "LAK": 5.92, "HSE06": 6.53}, "η": {"r²SCAN": 0.16, "LAK": 0.16, "HSE06": 0.16}}, {"nucleus": "⁷¹Ga of atom 34", "is": "the nearest metal to an H on metal", "neighbours": "O at 1.80, 1.86 and 1.98 Å; H at 1.55 Å; nearest metal Zn at 2.77 Å", "from_the_defect_Å": 1.55, "in_the_perfect_film": "O at 1.78, 1.80, 1.85 and 1.90 Å; nearest metal Zn at 2.78 Å", "moved_from_there_Å": 0.4, "in_the_perfect_film_in_r²SCAN": {"C_Q_MHz": 23.0, "η": 0.24}, "C_Q_MHz": {"r²SCAN": 29.1, "LAK": 29.0, "HSE06": 29.7}, "η": {"r²SCAN": 0.9, "LAK": 0.9, "HSE06": 0.9}}, {"nucleus": "⁷¹Ga of atom 39", "is": "a metal with a share of the trapped electrons", "neighbours": "O at 1.92, 1.93 and 1.96 Å; nearest metal Zn at 2.49 Å", "from_the_defect_Å": 1.6, "in_the_perfect_film": "O at 1.83, 1.84, 1.85 and 1.86 Å; nearest metal Ga at 3.07 Å", "moved_from_there_Å": 0.34, "s_electrons_gained_in_r²SCAN": 0.12, "in_the_perfect_film_in_r²SCAN": {"C_Q_MHz": 14.7, "η": 0.2}, "C_Q_MHz": {"r²SCAN": 26.9, "LAK": 27.5, "HSE06": 27.6}, "η": {"r²SCAN": 0.68, "LAK": 0.74, "HSE06": 0.71}}, {"nucleus": "⁶⁷Zn of atom 55", "is": "a metal with a share of the trapped electrons", "neighbours": "O at 1.97, 2.01 and 2.14 Å; nearest metal Ga at 2.49 Å", "from_the_defect_Å": 1.62, "in_the_perfect_film": "O at 1.89, 1.90, 1.96 and 2.22 Å; nearest metal Ga at 2.78 Å", "moved_from_there_Å": 0.4, "s_electrons_gained_in_r²SCAN": 0.06, "in_the_perfect_film_in_r²SCAN": {"C_Q_MHz": 37.4, "η": 0.5}, "C_Q_MHz": {"r²SCAN": 25.0, "LAK": 25.8, "HSE06": 25.8}, "η": {"r²SCAN": 0.61, "LAK": 0.64, "HSE06": 0.65}}], "other_atoms_within_4_Å": {"columns": "the atom (and its neighbours), its distance from the defect in Å, C_Q in MHz in the perfect film in r²SCAN, the same here in r²SCAN, LAK and HSE06, and η here in r²SCAN", "rows": ["O 147 (InGa2Zn) 2.55 3.48 5.00 4.74 5.16 0.68", "O 142 (InGaZn) 2.71 5.46 3.21 3.05 3.35 0.89", "O 161 (InGa2) 2.74 6.22 5.91 5.64 6.04 0.45", "Ga 46 (4 O) 2.81 -9.1 -9.5 -9.4 -9.8 0.63", "O 116 (Ga2Zn) 2.82 4.85 4.94 4.68 5.11 0.31", "O 145 (Ga2Zn) 2.82 4.35 -3.36 -3.21 -3.55 0.99", "O 78 (In2GaZn) 2.89 2.75 3.09 2.87 3.24 0.83", "O 137 (InGa2Zn) 2.98 3.24 3.55 3.39 3.58 0.55", "O 81 (In2Ga) 3.02 4.78 4.27 3.92 4.59 0.72", "Zn 59 (4 O) 3.24 24.6 30.1 30.8 30.5 0.25", "O 80 (In2Ga) 3.27 4.35 4.47 4.13 4.66 0.30", "O 151 (In3Zn) 3.42 2.16 -2.06 -1.91 -2.19 0.41", "In 20 (6 O) 3.44 -248 -225 -224 -236 0.94", "O 149 (InGaZn, was InGaZn2) 3.52 3.81 3.92 3.61 4.08 0.31", "Zn 49 (4 O) 3.58 -24.7 27.3 27.7 27.9 0.79", "Zn 48 (4 O) 3.61 16.9 17.2 17.5 17.6 0.75", "O 115 (InZn3) 3.61 0.58 0.83 0.73 0.89 0.19", "O 101 (GaZn2) 3.71 6.32 6.20 5.76 6.36 0.33", "Ga 32 (4 O) 3.75 11.8 11.4 11.4 12.0 0.55", "O 135 (Ga2Zn) 3.83 4.07 4.60 4.28 4.76 0.70", "Ga 28 (5 O) 3.92 -18.8 -16.1 -16.3 -17.0 0.45", "In 7 (6 O) 4.00 98 154 151 161 0.75"]}, "run_times": ["r²SCAN ground state, with core levels and field gradients, in VASP, 2 runs (168 atoms): 492 to 511 s each on 16 vCPUs (AMD EPYC, Intel Xeon).", "LAK ground state, with core levels and field gradients, in VASP (168 atoms): 580 s on 16 vCPUs (Intel Xeon).", "HSE06 ground state, with core levels and field gradients, in VASP (168 atoms): 2,880 s on 16 vCPUs (AMD EPYC)."]}